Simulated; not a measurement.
{"series": "Cr on Al's site in different crystals, at a charge of −1, as a scatterer of heat", "what_changes": "the host, in order of its own conductivity", "about": "These values are gathered from the members' own records, and the series may have further members that aren't given here. A pair of members is compared in the methods that have both. The methods disagree on it if two put it in opposite orders, each by more than any stated margin, and it's otherwise too close to tell if one is within that margin. Signs are counted likewise. A percentage is null where the mean size is within the margin. Agreement between methods doesn't show that they're right.", "quantities": [{"quantity": "the thermal resistivity that 1e20 defects per cm³ add at 300 K, in m K/kW", "methods_and_checks": ["Each value is from VASP's force constants in that method, our T-matrix for one defect, and phono3py's Boltzmann equation, with our own sum over the three lowest branches. HSE06 and PBEsol take part of their force constants from r²SCAN, so the three aren't independent. Scattering by free carriers is left out, and for dopants that give them the measured added resistivity is typically four times r²SCAN's. For other impurities r²SCAN's is typically off by a factor of 1.6, either way. Both missed our pass mark of 1.5. Defects nearly always lower the conductivity, so the tally of signs says little here."], "members": [{"member": "Al2O3", "r²SCAN": 9.49, "HSE06": 7.67, "PBEsol": 7.08}, {"member": "AlAs", "r²SCAN": 34.7, "PBEsol": 35.7}, {"member": "AlN", "r²SCAN": 4.67, "HSE06": 4.38, "PBEsol": 5.63}], "agreement": {"all methods": {"on_each_member's_sign": {"agree": 3, "disagree": 0}, "on_each_pair's_order": {"agree": 3, "disagree": 0}}, "PBEsol against r²SCAN": {"on_each_member's_sign": {"agree": 3, "disagree": 0}, "on_each_pair's_order": {"agree": 3, "disagree": 0}, "mean_difference": -0.15, "mean_absolute_difference_as_percent_of_the_mean_size": 8.9, "mean_absolute_difference_in_changes_between_members_as_percent_of_their_mean_size": 11.4}, "HSE06 against r²SCAN": {"on_each_member's_sign": {"agree": 2, "disagree": 0}, "on_each_pair's_order": {"agree": 1, "disagree": 0}, "mean_difference": -1.06, "mean_absolute_difference_as_percent_of_the_mean_size": 14.9, "mean_absolute_difference_in_changes_between_members_as_percent_of_their_mean_size": 31.7}}}, {"quantity": "the fall in the conductivity, as a mean over directions, at 300 K with 1e20 defects per cm³, in per cent", "methods_and_checks": ["Each value is from VASP's force constants in that method, our T-matrix for one defect, and phono3py's Boltzmann equation, with our own sum over the three lowest branches. HSE06 and PBEsol take part of their force constants from r²SCAN, so the three aren't independent. Scattering by free carriers is left out, and for dopants that give them the measured added resistivity is typically four times r²SCAN's. For other impurities r²SCAN's is typically off by a factor of 1.6, either way. Both missed our pass mark of 1.5. Defects nearly always lower the conductivity, so the tally of signs says little here."], "members": [{"member": "Al2O3", "r²SCAN": 26.9, "HSE06": 21.9, "PBEsol": 20.3}, {"member": "AlAs", "r²SCAN": 77.6, "PBEsol": 71.6}, {"member": "AlN", "r²SCAN": 61.3, "HSE06": 59.4, "PBEsol": 63.5}], "agreement": {"margin": 1.0, "all methods": {"on_each_member's_sign": {"agree": 3, "disagree": 0}, "on_each_pair's_order": {"agree": 3, "disagree": 0}}, "PBEsol against r²SCAN": {"on_each_member's_sign": {"agree": 3, "disagree": 0}, "on_each_pair's_order": {"agree": 3, "disagree": 0}, "mean_difference": -3.47, "mean_absolute_difference_as_percent_of_the_mean_size": 8.9, "mean_absolute_difference_in_changes_between_members_as_percent_of_their_mean_size": 17.4}, "HSE06 against r²SCAN": {"on_each_member's_sign": {"agree": 2, "disagree": 0}, "on_each_pair's_order": {"agree": 1, "disagree": 0}, "mean_difference": -3.45, "mean_absolute_difference_as_percent_of_the_mean_size": 7.8, "mean_absolute_difference_in_changes_between_members_as_percent_of_their_mean_size": 9.0}}}, {"quantity": "the guest's mean stiffness against being moved alone, as a change in per cent from that of the atom that it replaces", "methods_and_checks": ["Each value is from VASP's force constants in that method, our T-matrix for one defect, and phono3py's Boltzmann equation, with our own sum over the three lowest branches. HSE06 and PBEsol take part of their force constants from r²SCAN, so the three aren't independent. Scattering by free carriers is left out, and for dopants that give them the measured added resistivity is typically four times r²SCAN's. For other impurities r²SCAN's is typically off by a factor of 1.6, either way. Both missed our pass mark of 1.5."], "members": [{"member": "Al2O3", "r²SCAN": -14.0, "HSE06": -11.0, "PBEsol": -15.0}, {"member": "AlAs", "r²SCAN": -18.0, "PBEsol": -10.0}, {"member": "AlN", "r²SCAN": -52.0, "HSE06": -49.0, "PBEsol": -52.0}], "agreement": {"margin": 2.0, "all methods": {"on_each_member's_sign": {"agree": 3, "disagree": 0}, "on_each_pair's_order": {"agree": 2, "disagree": 1}}, "PBEsol against r²SCAN": {"on_each_member's_sign": {"agree": 3, "disagree": 0}, "on_each_pair's_order": {"agree": 2, "disagree": 1}, "mean_difference": 2.33, "mean_absolute_difference_as_percent_of_the_mean_size": 10.7, "mean_absolute_difference_in_changes_between_members_as_percent_of_their_mean_size": 23.7}, "HSE06 against r²SCAN": {"on_each_member's_sign": {"agree": 2, "disagree": 0}, "on_each_pair's_order": {"agree": 1, "disagree": 0}, "mean_difference": 3.0, "mean_absolute_difference_as_percent_of_the_mean_size": 9.1, "mean_absolute_difference_in_changes_between_members_as_percent_of_their_mean_size": 0.0}}}]}